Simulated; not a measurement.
{"formula": "WO3", "space_group": "Pnma", "property": "spin–orbit splittings at the band edges", "method": {"name": "r²SCAN with spin–orbit coupling", "program": "dft", "known_error": "In our tests on 11 semiconductors with no atom heavier than tellurium, r²SCAN's split-off energies were typically 5% under the measured ones (in Carrier and Wei, arXiv:cond-mat/0403409), while its gaps are usually too narrow, and its spin splittings have had only one test against measurement (Sakano et al., arXiv:1205.3005)."}, "notes": ["The bands, and so the gap, were made self-consistent with spin–orbit coupling, with no atom moved.", "The crystal has an inversion, which with time reversal keeps every level twofold, so no band's spins are split.", "Coordinates of k are in the reciprocal axes of the conventional cell.", "The remaining notes are on the crystal's structure and ground state.", "The gap in r²SCAN is typically 20 to 30% too narrow, by our tests.", "With spin–orbit coupling a gap in r²SCAN is usually too narrow, so it needn't be nearer the real one than the gap without."], "caution": "The crystal's structure or ground state is in some doubt; see the notes after the results.", "structure": {"cell": {"a": 5.334, "b": 7.464, "c": 5.241}, "sites": [["W", "4a", 0, 0, 0], ["O", "4c", 0.0076, 0.25, 0.0678], ["O", "8d", 0.2207, 0.0341, 0.7195]], "relaxed_in": "r²SCAN", "starting_structure": "a calculated one from the Materials Project"}, "values": {"r²SCAN_gap_without_the_coupling_eV": 1.29, "r²SCAN_gap_with_the_coupling_eV": 1.17, "valence_top_at": "near k = (0, 0.33, 0)", "conduction_bottom_at": "Γ", "valence_spin_splitting_meV": 0, "valence_spin_splitting_coefficient_α_eV_Å": 0, "conduction_spin_splitting_meV": 0, "conduction_spin_splitting_coefficient_α_eV_Å": 0}, "measured": ["Measured on WO3 (phase not stated): band gap 2.8 eV (orthorhombic).", "Measured on WO3 (P21/c): band gap 2.8 eV (n-type).", "Measured on WO3 (P21/c): band gap 2.8 eV (approximate)."], "ground_state": {"method": "r²SCAN", "program": "dft", "energy_above_hull_meV_per_atom": 40, "magnetic_order": "none"}, "notes_on_the_results": {"notes": ["Without the coupling, neither edge is a threefold level that lies clear of the other bands, so no split-off energy is given.", "The remaining notes are on the crystal's structure and ground state.", "The crystal lies 40 meV per atom above another structure of this formula, a measured one (COD 2106293) in space group P-1."]}, "run_times": {"this_property": ["r²SCAN+SOC single point with band energies (16 atoms, 54 k-points, with a search for the band edges over many further k-points): 11 s on 16 vCPUs (AMD EPYC)."]}}